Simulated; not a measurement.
{"formula": "CsZnRuF6", "space_group": "Imma", "property": "relaxed structure and formation energy", "method": {"name": "r²SCAN", "program": "dft", "known_error": "On oxides and halides in our tests, it missed measured formation enthalpies by 0.07 eV per atom and volumes by 1% on average. Its competing phases and elements may have used any of our builds. Put on one zero, their energies agreed within 0.13 meV per atom in nine of ten, but about one magnetic run in fifty ended in another state."}, "notes": ["A learned potential took the relaxation's first steps, and DFT finished it. No distortion of lower symmetry was looked for, except any that an order of spins or orbitals brings, so the crystal may be unstable against one.", "The hull is built from a list of measured and predicted phases of these elements, in the same method. Most of those were relaxed by a learned potential and then loosely by DFT, which in a few left the potential's cell as it was.", "In our tests the cohesive energies of 22 transition metals missed by 0.4 eV per atom on average, and a compound carries its elements' errors in proportion.", "A label such as F1 counts that element's sites, in the structure's order.", "The formation energy is relative to bcc Cs, hcp Zn, hcp Ru and F₂ molecules.", "Our list of phases has no other structure of this formula, so none was compared.", "The calculation leaves out spin–orbit coupling, which is strong on Ru, and can change or remove the moments, and with them the order and any gap.", "r²SCAN can choose the wrong magnetic order, or give one to a crystal that really has none."], "caution": "Some of these results are doubtful; see the notes after them.", "structure": {"cell": {"a": 7.323, "b": 7.46, "c": 10.57}, "sites": [["Cs", "4e", 0, 0.25, 0.6161], ["Zn", "4c", 0.25, 0.25, 0.25], ["Ru", "4a", 0, 0, 0], ["F", "4e", 0, 0.25, 0.3166], ["F", "4e", 0, 0.25, 0.9215], ["F", "16j", 0.1957, 0.0493, 0.1238]], "relaxed_in": "r²SCAN", "before_relaxation": {"source": "a calculated one from the Alexandria database", "space_group": "Imma", "cell": {"a": 7.472, "b": 7.534, "c": 10.756}, "sites": [["Cs", "4e", 0, 0.25, 0.6144], ["Zn", "4c", 0.25, 0.25, 0.25], ["Ru", "4a", 0, 0, 0], ["F", "4e", 0, 0.25, 0.3162], ["F", "4e", 0, 0.25, 0.928], ["F", "16j", 0.1976, 0.0473, 0.1227]]}}, "values": {"formation_energy_eV_per_atom": -2.429, "energy_above_hull_meV_per_atom": 25, "cohesive_energy_eV_per_atom": 3.95, "band_gap_eV": 0.82, "gap_is_direct": true, "least_direct_gap_eV": 0.82, "density_g_per_cm3": 4.75, "volume_Å3_per_atom": 16.04, "magnetic_order": "antiferromagnetic", "kind_of_order_is_decided_in_this_method": true, "net_moment_μB_per_formula_unit": 0.0, "dimensions_of_bonding": 3, "is_polar": false, "nearest_neighbours_Å": {"Zn–F": 1.96, "Ru–F": 1.98, "Cs–F": 3.16}, "neighbours": {"Cs": "18 F (6 at 3.16 to 3.23 and 12 at 3.68 to 3.82 Å)", "Zn": "6 F (2 at 1.96 and 4 at 2.04 Å) [ZnF₆ octahedron, angles 86 to 94°]", "Ru": "6 F (4 at 1.98 and 2 at 2.04 Å) [RuF₆ octahedron, angles 84 to 96°]", "F1": "2 Zn at 1.96 Å (138° apart) and 1 Cs at 3.17 Å", "F2": "2 Ru at 2.04 Å (132° apart) and 3 Cs (1 at 3.23 and 2 at 3.68 Å)", "F3": "1 Ru at 1.98 Å, 1 Zn at 2.04 Å (Ru–F–Zn 135°) and 2 Cs at 3.16 and 3.69 Å"}, "shortest_distances_of_other_pairs_Å": {"Zn–Zn": 3.66, "Zn–Ru": 3.72, "Ru–Ru": 3.73}, "lowest_mixture_of_other_formulas": [{"formula": "CsRuF5", "space_group": "P2_12_12_1", "share_of_atoms": 0.389, "formation_energy_eV_per_atom": -2.409, "structure_is_by_analogy": true}, {"formula": "ZnF2", "space_group": "P4_2/mnm", "share_of_atoms": 0.333, "formation_energy_eV_per_atom": -2.591, "structure_is_from": "the Materials Project"}, {"formula": "Cs2RuF6", "space_group": "P-3m1", "share_of_atoms": 0.25, "formation_energy_eV_per_atom": -2.616, "structure_is_by_analogy": true}, {"formula": "Ru", "share_of_atoms": 0.028}], "energy_above_that_mixture_meV_per_atom": 25}, "notes_on_the_results": {"notes": ["Through its 6 F, Zn shares corners with 2 Zn (Zn–F–Zn 138°) and 4 Ru. Through its 6 F, Ru shares corners with 4 Zn and 2 Ru (Ru–F–Ru 132°). That count leaves out Cs.", "The band gap is direct, at the zone-boundary point k = (0, 0, 1). Here k is in the reciprocal axes of the conventional cell.", "Without a U, the gap in r²SCAN of a compound with moments on an open d shell can be several times too narrow."]}, "run_times": {"relaxation_and_ground_state": ["The learned potential PET-MAD, first guess at the structure, which DFT may not use (18 atoms): 12 s on 4 vCPUs (AMD EPYC).", "r²SCAN single point (18 atoms, 3×3×3 k-mesh, spin-polarised): 70 s on 4 vCPUs (Intel Xeon).", "r²SCAN relaxation (18 atoms, 5×5×5 k-mesh, spin-polarised, 6 steps): 34 s on 16 vCPUs (Intel Xeon).", "r²SCAN single point, 10 runs (spin-polarised): from 10 s to 36 s (both of those: 36 atoms, 24 k-points, light settings) on 16 vCPUs, summing to 3.6 min.", "r²SCAN single point, 5 runs (18 atoms, light settings): from 12 s (48 k-points) to 26 s (4×4×4 k-mesh, spin-polarised) on 4 vCPUs (Intel Xeon), summing to 1.7 min.", "r²SCAN single point with band energies, 2 runs (18 atoms, 5×5×5 k-mesh, spin-polarised): 31 s (bands at 22 k-points) and 41 s (bands at 142 k-points) on 16 vCPUs (Intel Xeon).", "Together these used 98 vCPU-minutes."]}}